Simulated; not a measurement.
{"series": "Core levels of the products of the adsorption of HfCp2Me2 on metals with adsorbed O", "what_changes": "the metal, with its usual cover of O", "about": "These values are gathered from the members' own records, and the series may have further members that aren't given here. A pair of members is compared in the methods that have both. The methods disagree on it if two put it in opposite orders, each by more than any stated margin, and it's otherwise too close to tell if one is within that margin. Signs are counted likewise. A percentage is null where the mean size is within the margin. Agreement between methods doesn't show that they're right.", "quantities": [{"quantity": "Hf 4f7/2 binding energy from the Fermi level, in eV", "methods_and_checks": ["Plane-wave PAW DFT in VASP 6.6.1, as the difference of total energies with and without a core hole, corrected on a surface for the hole's periodic images. Each functional takes the same structure, which r²SCAN+rVV10 in our DFT code relaxed, mostly from a learned potential's proposal. Each element's binding energies are tied to one measured line, so the functionals' agreement on their size shows little, and it's their changes between members that test them. The runs have a frozen core, and on our test molecules r²SCAN's 2p shifts of Al, Si, P and S were on average 6 to 7% larger than all-electron PySCF's, by up to 0.6 eV, and some metals' were off by as large a share or more. A small shift whose initial- and final-state parts nearly cancel can be off by a larger one. A member with unlike atoms of an element gives the sort that its note names. Unless the quantity names an element, that atom can be of another element from one member to the next, as the one that binds comes first. Outside metals each face has its own zero, its vacuum level, so a change of binding energy between faces includes that of their potentials, and spectra wouldn't show it as it stands. Members can differ in their site and coverage, and their own records have the known errors."], "members": [{"member": "Mo(110), with half a layer of O in threefold hollows (2×1)", "note": "4f7/2 of Hf in C11H13Hf, bonded to 11 C, and to 2 O of the surface; its sort is unchecked against measurements", "r²SCAN": 16.13, "RPBE": 15.97, "PBEsol": 15.84}, {"member": "Ru(0001), with a quarter layer of O in hcp hollows (2×2)", "note": "4f7/2 of Hf in C11H13Hf, bonded to 11 C, and to O of the surface; its sort is unchecked against measurements", "r²SCAN": 15.69, "RPBE": 15.54, "PBEsol": 15.4}], "agreement": {"margin": 0.1, "all methods": {"on_each_member's_sign": {"agree": 2, "disagree": 0}, "on_each_pair's_order": {"agree": 1, "disagree": 0}}, "RPBE against r²SCAN": {"on_each_member's_sign": {"agree": 2, "disagree": 0}, "on_each_pair's_order": {"agree": 1, "disagree": 0}, "mean_difference": -0.155, "mean_absolute_difference_as_percent_of_the_mean_size": 1.0, "mean_absolute_difference_in_changes_between_members_as_percent_of_their_mean_size": 2.3}, "PBEsol against r²SCAN": {"on_each_member's_sign": {"agree": 2, "disagree": 0}, "on_each_pair's_order": {"agree": 1, "disagree": 0}, "mean_difference": -0.29, "mean_absolute_difference_as_percent_of_the_mean_size": 1.8, "mean_absolute_difference_in_changes_between_members_as_percent_of_their_mean_size": 0.0}}}, {"quantity": "shift from free HfCp2Me2's Hf bonded to 12 C, in eV", "methods_and_checks": ["Plane-wave PAW DFT in VASP 6.6.1, as the difference of total energies with and without a core hole, corrected on a surface for the hole's periodic images. Each functional takes the same structure, which r²SCAN+rVV10 in our DFT code relaxed, mostly from a learned potential's proposal. Each element's binding energies are tied to one measured line, so the functionals' agreement on their size shows little, and it's their changes between members that test them. The runs have a frozen core, and on our test molecules r²SCAN's 2p shifts of Al, Si, P and S were on average 6 to 7% larger than all-electron PySCF's, by up to 0.6 eV, and some metals' were off by as large a share or more. A small shift whose initial- and final-state parts nearly cancel can be off by a larger one. A member with unlike atoms of an element gives the sort that its note names. Unless the quantity names an element, that atom can be of another element from one member to the next, as the one that binds comes first. Outside metals each face has its own zero, its vacuum level, so a change of binding energy between faces includes that of their potentials, and spectra wouldn't show it as it stands. Members can differ in their site and coverage, and their own records have the known errors."], "members": [{"member": "Mo(110), with half a layer of O in threefold hollows (2×1)", "note": "4f7/2 of Hf in C11H13Hf, bonded to 11 C, and to 2 O of the surface; counted from free HfCp2Me2's Hf bonded to 12 C; its sort is unchecked against measurements", "r²SCAN": 0.26, "RPBE": 0.09, "PBEsol": 0.2}, {"member": "Ru(0001), with a quarter layer of O in hcp hollows (2×2)", "note": "4f7/2 of Hf in C11H13Hf, bonded to 11 C, and to O of the surface; counted from free HfCp2Me2's Hf bonded to 12 C; its sort is unchecked against measurements", "r²SCAN": -0.06, "RPBE": -0.22, "PBEsol": -0.09}], "agreement": {"margin": 0.1, "all methods": {"on_each_member's_sign": {"agree": 0, "disagree": 0, "too_close_to_tell": 2}, "on_each_pair's_order": {"agree": 1, "disagree": 0}}, "RPBE against r²SCAN": {"on_each_member's_sign": {"agree": 0, "disagree": 0, "too_close_to_tell": 2}, "on_each_pair's_order": {"agree": 1, "disagree": 0}, "mean_difference": -0.165, "mean_absolute_difference_as_percent_of_the_mean_size": 103.1, "mean_absolute_difference_in_changes_between_members_as_percent_of_their_mean_size": 3.1}, "PBEsol against r²SCAN": {"on_each_member's_sign": {"agree": 1, "disagree": 0, "too_close_to_tell": 1}, "on_each_pair's_order": {"agree": 1, "disagree": 0}, "mean_difference": -0.045, "mean_absolute_difference_as_percent_of_the_mean_size": 28.1, "mean_absolute_difference_in_changes_between_members_as_percent_of_their_mean_size": 9.4}}}, {"quantity": "C 1s binding energy from the Fermi level, in eV", "methods_and_checks": ["Plane-wave PAW DFT in VASP 6.6.1, as the difference of total energies with and without a core hole, corrected on a surface for the hole's periodic images. Each functional takes the same structure, which r²SCAN+rVV10 in our DFT code relaxed, mostly from a learned potential's proposal. Each element's binding energies are tied to one measured line, so the functionals' agreement on their size shows little, and it's their changes between members that test them. The runs have a frozen core, and on our test molecules r²SCAN's 2p shifts of Al, Si, P and S were on average 6 to 7% larger than all-electron PySCF's, by up to 0.6 eV, and some metals' were off by as large a share or more. A small shift whose initial- and final-state parts nearly cancel can be off by a larger one. A member with unlike atoms of an element gives the sort that its note names. Unless the quantity names an element, that atom can be of another element from one member to the next, as the one that binds comes first. Outside metals each face has its own zero, its vacuum level, so a change of binding energy between faces includes that of their potentials, and spectra wouldn't show it as it stands. Members can differ in their site and coverage, and their own records have the known errors."], "members": [{"member": "Mo(110), with half a layer of O in threefold hollows (2×1)", "note": "1s of C in CH3, bonded to 3 H, and to 3 Mo of the surface; its sort is unchecked against measurements", "r²SCAN": 283.88, "RPBE": 283.96, "PBEsol": 284.02}, {"member": "Ru(0001), with a quarter layer of O in hcp hollows (2×2)", "note": "1s of C in CH3, bonded to 3 H, and to Ru of the surface; its sort is unchecked against measurements", "r²SCAN": 282.59, "RPBE": 282.68, "PBEsol": 282.7}], "agreement": {"margin": 0.1, "all methods": {"on_each_member's_sign": {"agree": 2, "disagree": 0}, "on_each_pair's_order": {"agree": 1, "disagree": 0}}, "RPBE against r²SCAN": {"on_each_member's_sign": {"agree": 2, "disagree": 0}, "on_each_pair's_order": {"agree": 1, "disagree": 0}, "mean_difference": 0.085, "mean_absolute_difference_as_percent_of_the_mean_size": 0.0, "mean_absolute_difference_in_changes_between_members_as_percent_of_their_mean_size": 0.8}, "PBEsol against r²SCAN": {"on_each_member's_sign": {"agree": 2, "disagree": 0}, "on_each_pair's_order": {"agree": 1, "disagree": 0}, "mean_difference": 0.125, "mean_absolute_difference_as_percent_of_the_mean_size": 0.0, "mean_absolute_difference_in_changes_between_members_as_percent_of_their_mean_size": 2.3}}}, {"quantity": "shift from free HfCp2Me2's C bonded to 3 H and Hf, in eV", "methods_and_checks": ["Plane-wave PAW DFT in VASP 6.6.1, as the difference of total energies with and without a core hole, corrected on a surface for the hole's periodic images. Each functional takes the same structure, which r²SCAN+rVV10 in our DFT code relaxed, mostly from a learned potential's proposal. Each element's binding energies are tied to one measured line, so the functionals' agreement on their size shows little, and it's their changes between members that test them. The runs have a frozen core, and on our test molecules r²SCAN's 2p shifts of Al, Si, P and S were on average 6 to 7% larger than all-electron PySCF's, by up to 0.6 eV, and some metals' were off by as large a share or more. A small shift whose initial- and final-state parts nearly cancel can be off by a larger one. A member with unlike atoms of an element gives the sort that its note names. Unless the quantity names an element, that atom can be of another element from one member to the next, as the one that binds comes first. Outside metals each face has its own zero, its vacuum level, so a change of binding energy between faces includes that of their potentials, and spectra wouldn't show it as it stands. Members can differ in their site and coverage, and their own records have the known errors."], "members": [{"member": "Mo(110), with half a layer of O in threefold hollows (2×1)", "note": "1s of C in CH3, bonded to 3 H, and to 3 Mo of the surface; counted from free HfCp2Me2's C bonded to 3 H and Hf; its sort is unchecked against measurements", "r²SCAN": 0.55, "RPBE": 0.45, "PBEsol": 0.61}, {"member": "Ru(0001), with a quarter layer of O in hcp hollows (2×2)", "note": "1s of C in CH3, bonded to 3 H, and to Ru of the surface; counted from free HfCp2Me2's C bonded to 3 H and Hf; its sort is unchecked against measurements", "r²SCAN": -0.63, "RPBE": -0.71, "PBEsol": -0.56}], "agreement": {"margin": 0.1, "all methods": {"on_each_member's_sign": {"agree": 2, "disagree": 0}, "on_each_pair's_order": {"agree": 1, "disagree": 0}}, "RPBE against r²SCAN": {"on_each_member's_sign": {"agree": 2, "disagree": 0}, "on_each_pair's_order": {"agree": 1, "disagree": 0}, "mean_difference": -0.09, "mean_absolute_difference_as_percent_of_the_mean_size": 15.3, "mean_absolute_difference_in_changes_between_members_as_percent_of_their_mean_size": 1.7}, "PBEsol against r²SCAN": {"on_each_member's_sign": {"agree": 2, "disagree": 0}, "on_each_pair's_order": {"agree": 1, "disagree": 0}, "mean_difference": 0.065, "mean_absolute_difference_as_percent_of_the_mean_size": 11.0, "mean_absolute_difference_in_changes_between_members_as_percent_of_their_mean_size": 0.8}}}, {"quantity": "shift from free HfCp2Me2's C bonded to H, 2 C and Hf, in eV", "methods_and_checks": ["Plane-wave PAW DFT in VASP 6.6.1, as the difference of total energies with and without a core hole, corrected on a surface for the hole's periodic images. Each functional takes the same structure, which r²SCAN+rVV10 in our DFT code relaxed, mostly from a learned potential's proposal. Each element's binding energies are tied to one measured line, so the functionals' agreement on their size shows little, and it's their changes between members that test them. The runs have a frozen core, and on our test molecules r²SCAN's 2p shifts of Al, Si, P and S were on average 6 to 7% larger than all-electron PySCF's, by up to 0.6 eV, and some metals' were off by as large a share or more. A small shift whose initial- and final-state parts nearly cancel can be off by a larger one. A member with unlike atoms of an element gives the sort that its note names. Unless the quantity names an element, that atom can be of another element from one member to the next, as the one that binds comes first. Outside metals each face has its own zero, its vacuum level, so a change of binding energy between faces includes that of their potentials, and spectra wouldn't show it as it stands. Members can differ in their site and coverage, and their own records have the known errors."], "members": [{"member": "Mo(110), with half a layer of O in threefold hollows (2×1)", "note": "1s of C in C11H13Hf, bonded to H, 2 C and Hf; counted from free HfCp2Me2's C bonded to H, 2 C and Hf; its sort is unchecked against measurements", "r²SCAN": -0.45, "RPBE": -0.56, "PBEsol": -0.46}, {"member": "Ru(0001), with a quarter layer of O in hcp hollows (2×2)", "note": "1s of C in C11H13Hf, bonded to H, 2 C and Hf; counted from free HfCp2Me2's C bonded to H, 2 C and Hf; its sort is unchecked against measurements", "r²SCAN": -0.21, "RPBE": -0.34, "PBEsol": -0.24}], "agreement": {"margin": 0.1, "all methods": {"on_each_member's_sign": {"agree": 2, "disagree": 0}, "on_each_pair's_order": {"agree": 1, "disagree": 0}}, "RPBE against r²SCAN": {"on_each_member's_sign": {"agree": 2, "disagree": 0}, "on_each_pair's_order": {"agree": 1, "disagree": 0}, "mean_difference": -0.12, "mean_absolute_difference_as_percent_of_the_mean_size": 36.4, "mean_absolute_difference_in_changes_between_members_as_percent_of_their_mean_size": 8.3}, "PBEsol against r²SCAN": {"on_each_member's_sign": {"agree": 2, "disagree": 0}, "on_each_pair's_order": {"agree": 1, "disagree": 0}, "mean_difference": -0.02, "mean_absolute_difference_as_percent_of_the_mean_size": 6.1, "mean_absolute_difference_in_changes_between_members_as_percent_of_their_mean_size": 8.3}}}, {"quantity": "shift from the substrate's own line, of a surface atom that the species has changed, in eV", "methods_and_checks": ["Plane-wave PAW DFT in VASP 6.6.1, as the difference of total energies with and without a core hole, corrected on a surface for the hole's periodic images. Each functional takes the same structure, which r²SCAN+rVV10 in our DFT code relaxed, mostly from a learned potential's proposal. Each element's binding energies are tied to one measured line, so the functionals' agreement on their size shows little, and it's their changes between members that test them. The runs have a frozen core, and on our test molecules r²SCAN's 2p shifts of Al, Si, P and S were on average 6 to 7% larger than all-electron PySCF's, by up to 0.6 eV, and some metals' were off by as large a share or more. A small shift whose initial- and final-state parts nearly cancel can be off by a larger one. A member with unlike atoms of an element gives the sort that its note names. Unless the quantity names an element, that atom can be of another element from one member to the next, as the one that binds comes first. Outside metals each face has its own zero, its vacuum level, so a change of binding energy between faces includes that of their potentials, and spectra wouldn't show it as it stands. Members can differ in their site and coverage, and their own records have the known errors."], "members": [{"member": "Mo(110), with half a layer of O in threefold hollows (2×1)", "note": "3d5/2 of surface Mo bonded to O and 10 Mo, and to C of the species; its sort is unchecked against measurements", "r²SCAN": 0.24, "RPBE": 0.2, "PBEsol": 0.19}, {"member": "Ru(0001), with a quarter layer of O in hcp hollows (2×2)", "note": "3d5/2 of surface Ru bonded to 9 Ru, and to C of the species; its sort is unchecked against measurements", "r²SCAN": -0.35, "RPBE": -0.32, "PBEsol": -0.32}], "agreement": {"margin": 0.1, "all methods": {"on_each_member's_sign": {"agree": 2, "disagree": 0}, "on_each_pair's_order": {"agree": 1, "disagree": 0}}, "RPBE against r²SCAN": {"on_each_member's_sign": {"agree": 2, "disagree": 0}, "on_each_pair's_order": {"agree": 1, "disagree": 0}, "mean_difference": -0.005, "mean_absolute_difference_as_percent_of_the_mean_size": 11.9, "mean_absolute_difference_in_changes_between_members_as_percent_of_their_mean_size": 11.9}, "PBEsol against r²SCAN": {"on_each_member's_sign": {"agree": 2, "disagree": 0}, "on_each_pair's_order": {"agree": 1, "disagree": 0}, "mean_difference": -0.01, "mean_absolute_difference_as_percent_of_the_mean_size": 13.6, "mean_absolute_difference_in_changes_between_members_as_percent_of_their_mean_size": 13.6}}}]}